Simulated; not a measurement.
{"formula": "GdGeSbO6", "space_group": "P312", "property": "Bader charges", "method": {"name": "r²SCAN, with Bader's analysis of the density", "program": "our DFT code", "known_error": "In our tests on over 100 crystals, our DFT code's and VASP's mean charges of an element differed by 0.01 e in the median, and by about 0.3 e at most, in perchlorates, where our DFT code's match a calculation with all the electrons."}, "notes": ["A Bader charge is not an oxidation state: in a salt it's usually smaller, and in an alloy it also counts how the atoms share the space.", "Our own script averages the atoms' charges, and gives any maximum of the density on a bond between two like atoms of a non-metal or metalloid to those atoms.", "The values leave out spin–orbit coupling.", "The remaining notes are on the crystal's structure and ground state.", "The gap in r²SCAN is typically 20 to 30% too narrow, by our tests.", "r²SCAN can choose the wrong magnetic order, or give one to a crystal that really has none."], "caution": "The crystal's structure or ground state is in some doubt; see the notes after the results.", "structure": {"cell": {"a": 5.091, "c": 4.984}, "sites": [["Gd", "1a", 0, 0, 0], ["Ge", "1d", "1/3", "2/3", 0.5], ["Sb", "1f", "2/3", "1/3", 0.5], ["O", "6l", 0.0118, 0.3726, 0.2848]], "relaxed_in": "r²SCAN", "starting_structure": "a calculated one, made by putting other elements into a structure from the Materials Project or the Crystallography Open Database and relaxing it with the learned potential PET-OMat"}, "values": {"mean_charges_e": {"Gd": 2.3, "Ge": 2.54, "Sb": 3.07, "O": -1.32}, "mean_basin_volumes_Å3": {"Gd": 15.0, "Ge": 6.1, "Sb": 8.8, "O": 13.7}}, "ground_state": {"method": "r²SCAN", "program": "our DFT code", "energy_above_hull_meV_per_atom": 0, "magnetic_order": "ferromagnetic", "kind_of_order_is_decided_in_this_method": false}, "notes_on_the_results": {"notes": ["The remaining notes are on the crystal's structure and ground state.", "The magnetic order is undecided, since the lowest states are too close to rank with confidence.", "The gap depends on the order: in r²SCAN and on the same k-points, another state, with opposed spins and no net moment, has a gap that is 0.07 eV wider."]}, "run_times": {"this_property": ["Our DFT code, r²SCAN single point with Bader charges (9 atoms, 8×8×8 k-mesh, spin-polarised): 75 s on 4 vCPUs (AMD EPYC)."]}}